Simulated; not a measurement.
{"formula": "Ba2MgIn2Sb4", "space_group": "C2/m", "property": "relaxed structure and formation energy", "method": {"name": "r²SCAN+rVV10", "program": "dft"}, "notes": ["A learned potential took the relaxation's first steps, and DFT finished it. No distortion of lower symmetry was looked for, except any that an order of spins or orbitals brings, so the crystal may be unstable against one.", "The values with spin–orbit coupling rest on a further run, with no atom moved. All the others leave it out.", "The hull is built from a list of measured and predicted phases of these elements, in the same method. Most of those were relaxed by a learned potential and then loosely by DFT, which in a few left the potential's cell as it was.", "The states at the Fermi level are averaged over about 0.1 eV.", "A label such as Sb1 counts that element's sites, in the structure's order.", "The formation energy is relative to bcc Ba, hcp Mg, fcc In and rhombohedral Sb.", "Our list of phases has no other structure of this formula, so none was compared."], "structure": {"cell": {"a": 16.853, "b": 5.108, "c": 7.054, "beta": 110.46}, "sites": [["Ba", "4i", 0.1324, 0, 0.6033], ["Mg", "2a", 0, 0, 0], ["In", "4i", 0.3353, 0, 0.0001], ["Sb", "4i", 0.2017, 0, 0.1982], ["Sb", "4i", 0.4922, 0, 0.7367]], "relaxed_in": "r²SCAN+rVV10", "before_relaxation": {"source": "a calculated one from the Alexandria database", "space_group": "C2/m", "cell": {"a": 17.421, "b": 4.695, "c": 7.827, "beta": 109.8}, "sites": [["Ba", "4i", 0.1258, 0, 0.5738], ["Mg", "2a", 0, 0, 0], ["In", "4i", 0.3343, 0, 0.0177], ["Sb", "4i", 0.2081, 0, 0.2129], ["Sb", "4i", 0.4985, 0, 0.7488]]}}, "values": {"formation_energy_eV_per_atom": -0.72, "energy_above_hull_meV_per_atom": 63, "cohesive_energy_eV_per_atom": 3.25, "band_gap_eV": 0.0, "states_at_fermi_level_per_eV_per_atom": 0.22, "unenhanced_sommerfeld_coefficient_mJ_per_K2_per_mol_of_atoms": 0.52, "density_g_per_cm3": 5.93, "volume_Å3_per_atom": 31.61, "magnetic_order": "none", "formation_energy_with_spin_orbit_eV_per_atom": -0.721, "band_gap_with_spin_orbit_eV": 0.0, "states_at_fermi_level_with_spin_orbit_per_eV_per_atom": 0.22, "dimensions_of_bonding": 3, "is_polar": false, "nearest_neighbours_Å": {"In–Sb": 2.85, "Mg–Sb": 3.13, "Ba–Sb": 3.44}, "neighbours": {"Ba": "8 Sb at 3.44 to 3.94 Å, 3 In (1 at 3.58 and 2 at 3.69 Å), 2 Mg at 4.06 and 4.14 Å and 1 Ba at 4.18 Å", "Mg": "6 Sb (4 at 3.13 and 2 at 3.19 Å) [octahedron, angles 71 to 109°]", "In": "4 Sb (1 at 2.85, 2 at 2.87 and 1 at 3.04 Å) and 3 Ba (1 at 3.58 and 2 at 3.69 Å)", "Sb1": "3 In (2 at 2.87 and 1 at 3.04 Å), 1 Mg at 3.19 Å and 3 Ba (1 at 3.44 and 2 at 3.68 Å) [1 more Ba at 3.94 Å]", "Sb2": "1 In at 2.85 Å, 2 Mg at 3.13 Å, 2 Sb at 3.44 and 3.63 Å and 4 Ba (2 at 3.63 and 2 at 3.81 Å) [1 more In at 3.73 Å]"}, "shortest_distances_of_other_pairs_Å": {"Mg–In": 3.77, "In–In": 3.85}, "lowest_mixture_of_other_formulas": [{"formula": "Ba5In4Sb6", "space_group": "Pmmn", "share_of_atoms": 0.417, "formation_energy_eV_per_atom": -0.953, "structure_is_from": "the Materials Project"}, {"formula": "BaMg2Sb2", "space_group": "P-3m1", "share_of_atoms": 0.278, "formation_energy_eV_per_atom": -0.958, "structure_is_from": "the Materials Project"}, {"formula": "InSb", "space_group": "F-43m", "share_of_atoms": 0.222, "formation_energy_eV_per_atom": -0.201, "structure_is_from": "the Materials Project"}, {"formula": "BaSb2", "space_group": "P2_1/m", "share_of_atoms": 0.083, "formation_energy_eV_per_atom": -0.903, "structure_is_from": "the Materials Project"}], "energy_above_that_mixture_meV_per_atom": 63}, "notes_on_the_results": {"notes": ["No moments survive from a start with parallel spins.", "Its electrons could fill whole bands, but these overlap the next by at least 1.99 eV."], "on_the_method": {"known_error": "On compounds with a large volume per atom in our tests, it missed measured formation enthalpies by 0.06 eV per atom and volumes by 1.7% on average. Its competing phases and elements may have used any of our builds. Put on one zero, their energies agreed within 0.13 meV per atom in nine of ten, but about one magnetic run in fifty ended in another state."}}, "run_times": {"relaxation_and_ground_state": ["The learned potential PET-MAD, first guess at the structure, which DFT may not use (9 atoms): 12 s on 4 vCPUs (Intel Xeon).", "r²SCAN+rVV10 single point, 2 runs (9 atoms): 9 s (36 k-points, spin-polarised) and 12 s (135 k-points, light settings) on 4 vCPUs (AMD EPYC).", "r²SCAN+rVV10 single point, 2 runs (9 atoms): 7 s (135 k-points, spin-polarised, light settings) and 9 s (320 k-points) on 16 vCPUs (AMD EPYC).", "r²SCAN+rVV10 relaxation, 3 runs (9 atoms): from 18 s (135 k-points, 9 steps) to 29 s (128 k-points, 15 steps) on 16 vCPUs (AMD EPYC), summing to 71 s.", "r²SCAN+rVV10 single point with band energies (9 atoms, 160 k-points, bands at 241 k-points): 16 s on 16 vCPUs (AMD EPYC).", "r²SCAN+rVV10 single point with density of states (9 atoms, 72 k-points, 576-point k-mesh for the density of states): 10 s on 16 vCPUs (AMD EPYC).", "r²SCAN+rVV10+SOC single point with density of states (9 atoms, 72 k-points, 576-point k-mesh for the density of states): 43 s on 16 vCPUs (AMD EPYC).", "Together these used 44 vCPU-minutes."]}}